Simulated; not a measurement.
{"formula": "Bi2TeSeI2", "space_group": "Pm", "property": "relaxed structure and formation energy", "method": {"name": "r²SCAN+rVV10", "program": "dft", "known_error": "On layered crystals in our tests, it missed measured formation enthalpies by 0.08 eV per atom and volumes by 1.9% on average. Its competing phases and elements may have used any of our builds. Put on one zero, their energies agreed within 0.13 meV per atom in nine of ten, but about one magnetic run in fifty ended in another state."}, "notes": ["The values with spin–orbit coupling rest on a further run, with no atom moved. All the others leave it out. In our tests on four compounds of Pb, formation energies lay 0.12 eV per atom below measured enthalpies on average without the coupling, and 0.03 below with it.", "The hull is built from a list of measured and predicted phases of these elements, in the same method. Most of those were relaxed by a learned potential and then loosely by DFT, which in a few left the potential's cell as it was.", "Without spin–orbit coupling, which lowers free atoms of Tl, Pb, Bi and Po, the cohesive energy is too high.", "A label such as Bi1 counts that element's sites, in the structure's order.", "Our list of phases has no other structure of this formula, so none was compared.", "Without spin–orbit coupling, the gap in r²SCAN+rVV10 of a compound of Pb, Bi or Po can be far wider than the real one, as it is in PbTe and Bi₂Te₃.", "With spin–orbit coupling a gap in r²SCAN+rVV10 is usually too narrow, so it needn't be nearer the real one than the gap without."], "values": {"formation_energy_eV_per_atom": -0.439, "energy_above_hull_meV_per_atom": 12, "cohesive_energy_eV_per_atom": 2.64, "band_gap_eV": 1.52, "gap_is_direct": false, "least_direct_gap_eV": 1.71, "density_g_per_cm3": 6.51, "volume_Å3_per_atom": 37.32, "magnetic_order": "none", "formation_energy_with_spin_orbit_eV_per_atom": -0.351, "band_gap_with_spin_orbit_eV": 0.61, "least_direct_gap_with_spin_orbit_eV": 0.74, "dimensions_of_bonding": 2, "is_polar": true, "nearest_neighbours_Å": {"Bi–Se": 2.83, "Bi–Te": 3.02, "Bi–I": 3.25}, "neighbours": {"Bi1": "2 Se at 2.86 Å, 1 Te at 3.02 Å and 3 I (2 at 3.25 and 1 at 3.29 Å) [BiSe₂TeI₃ octahedron, angles 82 to 97°]", "Bi2": "1 Se at 2.83 Å, 2 Te at 3.02 Å and 3 I (2 at 3.27 and 1 at 3.29 Å) [BiSeTe₂I₃ octahedron, angles 82 to 94°]", "Te": "3 Bi at 3.02 Å", "Se": "3 Bi (1 at 2.83 and 2 at 2.86 Å)", "I1": "3 Bi (2 at 3.27 and 1 at 3.29 Å)", "I2": "3 Bi (2 at 3.25 and 1 at 3.29 Å)"}, "lowest_mixture_of_other_formulas": [{"formula": "BiSeI", "space_group": "Pnma", "share_of_atoms": 0.5, "formation_energy_eV_per_atom": -0.492, "structure_is_from": "the Materials Project"}, {"formula": "BiTeI", "space_group": "P3m1", "share_of_atoms": 0.5, "formation_energy_eV_per_atom": -0.41, "structure_is_from": "the Materials Project"}], "energy_above_that_mixture_meV_per_atom": 12}, "structure": {"cell": {"a": 6.876, "b": 4.287, "c": 7.598, "beta": 90.78}, "sites": [["Bi", "1a", 0, 0, 0], ["Bi", "1b", 0.0327, 0.5, 0.4473], ["Te", "1a", 0.2937, 0, 0.2986], ["Se", "1b", 0.7816, 0.5, 0.1493], ["I", "1a", 0.7398, 0, 0.6328], ["I", "1b", 0.2891, 0.5, 0.8162]], "relaxed_in": "r²SCAN+rVV10", "before_relaxation": {"source": "a calculated one from the Open Quantum Materials Database", "space_group": "Pm", "cell": {"a": 7.422, "b": 4.317, "c": 7.64, "beta": 93.87}, "sites": [["Bi", "1a", 0, 0, 0], ["Bi", "1b", 0.0154, 0.5, 0.4534], ["Te", "1a", 0.263, 0, 0.3223], ["Se", "1b", 0.7925, 0.5, 0.1351], ["I", "1a", 0.7419, 0, 0.6259], ["I", "1b", 0.27, 0.5, 0.8277]]}}, "notes_on_the_results": {"notes": ["DFT reaches this structure both by itself and after a learned potential has taken the relaxation's first steps. No distortion of lower symmetry was looked for, except any that an order of spins or orbitals brings, so the crystal may be unstable against one.", "Through its 1 Te, 2 Se and 3 I, Bi1 shares edges with 6 Bi. Through its 2 Te, 1 Se and 3 I, Bi2 shares edges with 6 Bi.", "The strongest bonds, judged by their lengths, form layers, and the shortest contact between those is Te–I at 3.95 Å.", "The formation energy is relative to rhombohedral Bi, trigonal Te, trigonal Se and solid I₂.", "No moments survive from a start with parallel spins.", "The band gap is indirect, from a point near k = (0.13, 0.02, −0.37) to the zone-boundary point k = (0.5, 0, 0). The least direct gap lies at the zone-boundary point k = (0.5, 0, 0). Here k is in the reciprocal axes of the conventional cell."]}, "run_times": {"relaxation_and_ground_state": ["The learned potential PET-MAD, first guess at the structure, which DFT may not use (6 atoms): 13 s on 4 vCPUs (AMD EPYC).", "r²SCAN+rVV10 single point, 3 runs (6 atoms): from 7 s (32 k-points) to 23 s (40 k-points, spin-polarised) on 4 vCPUs (Intel Xeon), summing to 50 s.", "r²SCAN+rVV10 relaxation, 3 runs (6 atoms): from 16 s (32 k-points, 6 steps) to 47 s (48 k-points, 8 steps) on 4 vCPUs (Intel Xeon), summing to 92 s.", "r²SCAN+rVV10 relaxation (6 atoms, 168 k-points, 5 steps): 20 s on 16 vCPUs (Intel Xeon).", "r²SCAN+rVV10 single point with band energies, 2 runs (6 atoms, 48 k-points): 26 s (bands at 50 k-points) and 42 s (bands at 94 k-points) on 4 vCPUs (Intel Xeon).", "r²SCAN+rVV10+SOC single point with band energies, 2 runs (6 atoms, 32 k-points): 9 s (bands at 14 k-points) and 14 s (with a search for the band edges over many further k-points) on 16 vCPUs.", "Together these used 26 vCPU-minutes."]}}